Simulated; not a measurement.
{"formula": "FeV3O8", "space_group": "Cm", "property": "piezoelectric response", "method": {"name": "r²SCAN+U (U = 2.5 eV on Fe and 1 eV on V), from the Berry phases and stresses of strained cells, the Born charges and the vibrations at Γ, at 0 K, with those charges from Berry phases, and with the electronic permittivity in HSE06, in its magnetic order and averaged over that order's domains", "program": "dft", "known_error": "In our tests of r²SCAN on three crystals like wurtzite, d₃₃ was 2 to 20% from the measured one, and a soft crystal's coefficients, or those whose electrons' and atoms' parts largely cancel, can be much further off; none of those tests was on a magnet."}, "notes": ["Perturbation theory here doesn't take r²SCAN with spin, so the electronic permittivity, on which k² and g rest in part, is HSE06's. In our tests HSE06's electronic permittivity was 5% below the measured one in MnO, and 7 to 25% below PBEsol+U's in four oxides.", "The coefficients are the independent ones of one structural domain, in Voigt's notation, with x along a and y in the plane of a and b. e is for a held strain, and d for a free crystal. Both change sign in the inverted crystal.", "The remaining notes are on the crystal's structure and ground state.", "In our tests on oxides, the gap in r²SCAN with a U missed measured ones by 0.5 eV on average, and was about as often too wide as too narrow.", "r²SCAN+U can choose the wrong magnetic order, or give one to a crystal that really has none."], "caution": "Some of these results are doubtful; see the notes after them.", "structure": {"cell": {"a": 11.943, "b": 3.742, "c": 6.453, "beta": 106.49}, "sites": [["Fe", "2a", 0, 0, 0], ["V", "2a", 0.1088, 0, 0.5807], ["V", "2a", 0.303, 0, 0.0138], ["V", "2a", 0.4109, 0, 0.5895], ["O", "2a", 0.0773, 0, 0.3173], ["O", "2a", 0.1552, 0, 0.9489], ["O", "2a", 0.2607, 0, 0.6668], ["O", "2a", 0.3491, 0, 0.3227], ["O", "2a", 0.4611, 0, 0.9414], ["O", "2a", 0.5773, 0, 0.6117], ["O", "2a", 0.8397, 0, 0.0186], ["O", "2a", 0.9522, 0, 0.6481]], "relaxed_in": "r²SCAN+U (U = 2.5 eV on Fe and 1 eV on V)", "starting_structure": "a calculated one from the Alexandria database"}, "values": {"largest_longitudinal_e_C_per_m2": 1.39, "largest_longitudinal_d_pC_per_N": 5.1, "largest_shear_d_pC_per_N": 5.6, "size_of_hydrostatic_d_pC_per_N": 6.5, "largest_longitudinal_g_mV_m_per_N": 36.7, "largest_thickness_coupling_k2_percent": 4.6, "largest_shear_thickness_coupling_k2_percent": 1.0, "largest_clamped_film_e31f_C_per_m2": 0.6, "largest_harvesting_figure_GPa": 1.4, "e_C_per_m2": {"e11": -0.58, "e12": -0.1, "e13": -0.45, "e15": -0.2, "e24": 0.13, "e26": 0.21, "e31": -0.75, "e32": -0.53, "e33": -1.35, "e35": 0.04}, "d_pC_per_N": {"d11": -2.2, "d12": 0.7, "d13": -1.0, "d15": -3.1, "d24": 2.9, "d26": 3.9, "d31": -1.3, "d32": 0.3, "d33": -5.0, "d35": 2.2}, "elastic_constants_GPa": {"C11": 249, "C12": 101, "C13": 95.6, "C22": 310, "C23": 97.7, "C33": 259, "C44": 49.8, "C55": 55.6, "C66": 55.4, "C15": 2.8, "C25": -2.7, "C35": 15.4, "C46": -2.4}}, "ground_state": {"method": "r²SCAN+U", "program": "dft", "energy_above_hull_meV_per_atom": 25, "magnetic_order": "antiferromagnetic"}, "notes_on_the_results": {"notes": ["For one entry of the Born tensor of the site O3, r²SCAN+U gives −1.16 e and HSE06 gives −3.55 e. So large a difference is rare in our runs, and either calculation's Born charges may be far off, as may any figure that rests on them.", "The longitudinal e is largest in size along (x, y, z) = (0.22, 0.00, 0.97), at −1.39 C/m². Of that, +0.09 comes from the electrons with the atoms held, and −1.48 from the atoms' shifts.", "A plate's most nearly longitudinal thickness vibration has a coupling k² of up to 4.6%, with the plate's normal along (x, y, z) = (0.00, 0.00, 1.00). Along it, the static permittivity with the cell held is 16.4, and the stiffness against stretching is 259 GPa. A shear thickness vibration's k² is up to 1.0%, with the normal along (x, y, z) = (−0.83, 0.00, 0.55). Its motion is along (x, y, z) = (0.47, 0.00, 0.88), with an e of 0.29 C/m² in size and a stiffness at zero field of 69.7 GPa. The static permittivity along that normal is 13.4.", "In a film that its substrate holds in the plane, the transverse coefficient e₃₁,f, which is the charge on its faces for a stretch in the plane, is up to 0.60 C/m² in size, with the film's normal along (x, y, z) = (0.37, 0.86, 0.35). With that normal, e₃₁,f is −0.60 C/m² for a stretch along (x, y, z) = (0.49, −0.50, 0.72), against −0.42 for one across that. Of the −0.60, +0.03 comes from the electrons with the atoms held, and −0.63 from the atoms' shifts, to which the vibration at 471 cm⁻¹ (84% O and 16% V, by kinetic energy) gives −0.44. The harvesting figure e₃₁,f²/ε is up to 1.4 GPa, with the normal along (x, y, z) = (0.42, 0.24, 0.87), where e₃₁,f is 0.50 C/m² in size and the film's relative permittivity is 20.3.", "In size, the largest longitudinal d is 5.1 pC/N, along (x, y, z) = (−0.15, 0.00, 0.99). The largest voltage coefficient g of a plate with electrodes on its faces, which is d over the free crystal's permittivity, both along its normal, is 36.7 mV m/N, along (x, y, z) = (−0.33, 0.00, 0.95). The largest shear coefficient of any cut is 5.6 pC/N in size, with the field along (x, y, z) = (0.14, 0.52, 0.84), and the shear in a plane that contains the field. The hydrostatic coefficient, which is the polarisation that an equal pressure on all sides gives, is 6.5 pC/N in size.", "For comparison, the crystal was relaxed again and calculated wholly in PBEsol, with a U of 3.5 eV on Fe and 2.4 eV on V. Its volume there is 0.6% smaller. Its gap on the k-mesh is then 0.84 eV. That gives a largest longitudinal e of 1.37 C/m² and d of 5.0 pC/N. That relaxation, and any run in PBEsol with phonons or Berry phases, count in this record's times, but not in its values.", "The remaining notes are on the crystal's structure and ground state.", "Another structure of this formula, one from Alexandria in space group P-1, lies 6 meV per atom below the crystal.", "In its magnetic order, a distortion shifts atoms by up to 0.01 Å, which is averaged out in the structure that is given."]}, "run_times": {"this_property": ["r²SCAN+U finite-difference Γ-point phonons with their ground state (24 atoms, 80 k-points, spin-polarised): 45 min on 16 vCPUs (Intel Xeon).", "r²SCAN+U single point with Berry-phase polarisation, 86 runs (24 atoms, spin-polarised): from 36 s (150 k-points) to 4.5 min (288 k-points) on 16 vCPUs, summing to 1.9 h.", "HSE06 single point (24 atoms, 36 k-points, spin-polarised): 11 min on 16 vCPUs (Intel Xeon).", "HSE06 DFPT permittivity and Born charges with their ground state (24 atoms, 36 k-points, further k-points of its own for the field's response, spin-polarised): 5.8 min on 32 vCPUs (AMD EPYC).", "PBEsol+U single point, 4 runs (24 atoms, spin-polarised): from 17 s (3×3×3 k-mesh, light settings) to 28 s (36 k-points) on 4 vCPUs (AMD EPYC), summing to 88 s.", "PBEsol+U single point, 2 runs (24 atoms, spin-polarised): 38 s (150 k-points) and 43 s (192 k-points) on 16 vCPUs (AMD EPYC).", "PBEsol+U search for the lowest filling of the orbitals, 2 runs (24 atoms, 8 k-points, spin-polarised, light settings): 13 to 33 s each on 4 vCPUs (AMD EPYC).", "PBEsol+U relaxation (24 atoms, 64 k-points, spin-polarised, 7 steps): 40 s on 16 vCPUs (AMD EPYC).", "PBEsol+U single point with band energies, 3 runs (24 atoms, 150 k-points, spin-polarised): from 35 s (bands at 15 k-points) to 88 s (bands at 279 k-points) on 16 vCPUs (AMD EPYC), summing to 2.8 min.", "PBEsol+U DFPT Γ-point phonons, permittivity and Born charges with their ground state (24 atoms, 100 k-points, further k-points of its own for the field's response, spin-polarised): 4.7 min on 16 vCPUs (AMD EPYC).", "PBEsol+U single point with Berry-phase polarisation, 13 runs (24 atoms, 288 k-points, spin-polarised): 51 to 98 s each on 16 vCPUs, summing to 14 min.", "Together these used 54 vCPU-hours."]}}